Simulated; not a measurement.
{"formula": "La2Rh3PtIn2", "space_group": "P3m1", "property": "orbital make-up of the electronic states", "method": {"name": "r²SCAN, with Löwdin's projections of the states", "program": "our DFT code", "known_error": "In our tests on 61 crystals, our DFT code and VASP agreed within 0.05 eV on a centre and 1 point on a share nine times in ten, but another choice of orbitals often changes a share by 10 to 60% of itself, and typically moves a centre by 0.1 eV, or by 0.3 for an early metal's d and 0.7 for a metal's p."}, "notes": ["Our DFT code projects the states on free atoms' orbitals, made orthogonal by Löwdin's method, and our own script averages over energy, so counts and shares are approximate.", "A shell's centre is the mean energy of the middle 80% of its filled states, over all its element's atoms, and its marks are the means around their 10% and 90% points. Its count includes its share of the bonds, so a formally empty shell has one too.", "Energies are from the Fermi level, and states are counted down to −12 eV, or −17 for La 5d, In 5s and In 5p. A shell may have gaps between its marks, so its centre is a mean and needn't be a level. Weight in a distant band can pull a mark far out, and the centre too.", "Densities of states are of both spins, and are converged to about 5%, except beside narrow peaks and in dips. Those at the Fermi level are averaged over about 0.1 eV, so beside a steep edge they take in its tail.", "The rest of the states lies in shells that aren't named, such as most elements' outer s, or in no orbital, as between the atoms. Most metals' empty p shells aren't projected on, so their neighbours' counts and shares take in part of that weight.", "The d shell of La is wide enough to take in part of the neighbours' states, so its weight in the filled states and at the Fermi level can be too high.", "The f shell of La is empty in the free atom, so its count is mixed in from other states, and its weight in the filled states and at the Fermi level depends much on the projection.", "These states are calculated without spin–orbit coupling, which would split In 5p and Pt 5d."], "structure": {"cell": {"a": 4.571, "c": 9.378}, "sites": [["La", "1a", 0, 0, 0], ["La", "1b", "1/3", "2/3", 0.4912], ["Rh", "1a", 0, 0, 0.3222], ["Rh", "1a", 0, 0, 0.6666], ["Rh", "1b", "1/3", "2/3", 0.1695], ["Pt", "1b", "1/3", "2/3", 0.8241], ["In", "1c", "2/3", "1/3", 0.2458], ["In", "1c", "2/3", "1/3", 0.7402]], "relaxed_in": "r²SCAN", "starting_structure": "a calculated one from the Open Quantum Materials Database"}, "values": {"filled_shells": {"La 5d": {"electrons_per_atom": 2.0, "centre_eV": -2.46, "lower_mark_eV": -5.5, "upper_mark_eV": -0.4}, "La 4f": {"electrons_per_atom": 0.2, "centre_eV": -1.76, "lower_mark_eV": -3.6, "upper_mark_eV": -0.5}, "Rh 4d": {"electrons_per_atom": 8.5, "centre_eV": -1.87, "lower_mark_eV": -3.5, "upper_mark_eV": -0.8}, "Pt 5d": {"electrons_per_atom": 9.0, "centre_eV": -3.12, "lower_mark_eV": -4.2, "upper_mark_eV": -1.5}, "In 5s": {"electrons_per_atom": 1.2, "centre_eV": -6.07, "lower_mark_eV": -7.3, "upper_mark_eV": -1.6}, "In 5p": {"electrons_per_atom": 1.9, "centre_eV": -2.91, "lower_mark_eV": -6.6, "upper_mark_eV": -0.6}}, "states_at_the_fermi_level_per_eV_per_atom": 0.53, "mean_states_per_eV_per_atom_in_ranges_from_the_fermi_level": {"−1.5 to 0 eV": 1.22, "−0.3 to 0 eV": 0.56, "0 to 0.3 eV": 0.55, "0 to 1.5 eV": 0.53}, "shares_at_the_fermi_level_percent": {"Rh 4d": 30, "La 5d": 29, "In 5p": 19, "Pt 5d": 4, "In 5s": 3, "La 4f": 2, "the rest": 14}, "states_at_the_fermi_level_per_eV_per_atom_of_its_element": {"La 5d": 0.6, "La 4f": 0.043, "Rh 4d": 0.43, "Pt 5d": 0.16, "In 5s": 0.054, "In 5p": 0.4}}, "ground_state": {"method": "r²SCAN", "program": "our DFT code", "energy_above_hull_meV_per_atom": 79, "magnetic_order": "none"}, "notes_on_the_results": {"notes": ["Within 1.5 eV of the Fermi level the density of states, per eV and atom and averaged over about 0.1 eV, is highest (2.18) at −1.20 eV. It stays above half of that from −2.78 to −0.78 eV, which reaches beyond those 1.5 eV. Within 1.5 eV of the Fermi level it is lowest (0.40) at +1.40 eV."]}, "run_times": {"this_property": ["Our DFT code, r²SCAN single point with density of states (8 atoms, 324 k-points, 2,023-point k-mesh for the density of states): 76 s on 16 vCPUs (Intel Xeon)."]}}